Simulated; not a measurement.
{"formula": "Ca2Pt4InGe3", "space_group": "P-4m2", "property": "Bader charges", "method": {"name": "r²SCAN, with Bader's analysis of the density", "program": "our DFT code", "known_error": "In our tests on over 100 crystals, our DFT code's and VASP's mean charges of an element differed by 0.01 e in the median, and by about 0.3 e at most, in perchlorates, where our DFT code's match a calculation with all the electrons."}, "notes": ["Sites are numbered by element in the order of the structure's list, and are given only where an element's atoms differ by 0.05 e or more.", "A Bader charge is not an oxidation state: in a salt it's usually smaller, and in an alloy it also counts how the atoms share the space.", "Our own script averages the atoms' charges, and gives any maximum of the density on a bond between two like atoms of a non-metal or metalloid to those atoms.", "Electrons between the atoms, as in an electride, count as an atom's unless the density has a maximum there.", "The values leave out spin–orbit coupling."], "values": {"mean_charges_e": {"Ca": 1.47, "Pt": -1.1, "In": 0.64, "Ge": 0.28}, "charges_of_unlike_sites_e": {"Pt1": -0.85, "Pt2": -0.86, "Pt3": -1.36, "Ge1": 0.11, "Ge2": 0.37}, "mean_basin_volumes_Å3": {"Ca": 13.7, "Pt": 24.8, "In": 17.9, "Ge": 16.7}}, "structure": {"cell": {"a": 4.275, "c": 10.655}, "sites": [["Ca", "2g", 0, 0.5, 0.2421], ["Pt", "1a", 0, 0, 0], ["Pt", "1b", 0.5, 0.5, 0], ["Pt", "2g", 0, 0.5, 0.6472], ["In", "1c", 0.5, 0.5, 0.5], ["Ge", "1d", 0, 0, 0.5], ["Ge", "2g", 0, 0.5, 0.874]], "relaxed_in": "r²SCAN", "starting_structure": "a calculated one from the Alexandria database"}, "ground_state": {"method": "r²SCAN", "program": "our DFT code", "energy_above_hull_meV_per_atom": 29, "magnetic_order": "none"}, "run_times": {"this_property": ["Our DFT code, r²SCAN single point with Bader charges (10 atoms, 432 k-points): 41 s on 4 vCPUs (AMD EPYC)."]}}